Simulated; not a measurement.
{"formula": "Ti4GeSi7", "space_group": "P-1", "property": "core-level binding energy in X-ray photoemission", "of": {"line": "Ge 3d5/2"}, "method": {"name": "HSE06 without the valence electrons' spin–orbit coupling, with a core electron lifted to the Fermi level on one atom in a supercell of 48 atoms, and the valence electrons relaxed (ΔSCF)", "program": "dft", "known_error": "In our tests without moments, this calculation in HSE06 put 15 measured lines of elements past Ti too low by 0.4 to 2.8 eV, so only differences between one element's crystals should be set against measurements."}, "notes": ["The energies are the calculation's own, with no measured line to set their scale. In the supercell, the DFT code's search for a lower state of the electrons was off. Satellites, vibrations and surfaces are left out."], "values": {"binding_energy_from_the_fermi_level_eV": 29.26, "counted_from": "the Fermi level"}, "structure": {"cell": {"a": 7.152, "b": 7.91, "c": 7.931, "alpha": 89.77, "beta": 63.2, "gamma": 63.12}, "sites": [["Ti", "2i", 0.0044, 0.2903, 0.4467], ["Ti", "2i", 0.2472, 0.7085, 0.0511], ["Ti", "2i", 0.2579, 0.29, 0.9482], ["Ti", "2i", 0.4922, 0.7085, 0.553], ["Ge", "2i", 0.0746, 0.3806, 0.7202], ["Si", "2i", 0.062, 0.9993, 0.6249], ["Si", "2i", 0.175, 0.6223, 0.7817], ["Si", "2i", 0.1875, -0.0003, 0.8752], ["Si", "2i", 0.3129, 0.9994, 0.1247], ["Si", "2i", 0.3279, 0.3776, 0.2205], ["Si", "2i", 0.4295, 0.6127, 0.2782], ["Si", "2i", 0.4366, 0.0002, 0.3748]], "relaxed_in": "r²SCAN", "starting_structure": "an ordered model of a disordered alloy, made by putting other elements into a structure from the Materials Project or the Crystallography Open Database and relaxing it with the learned potential PET-OMat"}, "ground_state": {"method": "r²SCAN", "program": "dft", "energy_above_hull_meV_per_atom": 21, "magnetic_order": "none"}, "notes_on_the_results": {"notes": ["The same calculation in plain r²SCAN gives 30.02 eV. Part of that difference is the core's own, and alike in all of the element's crystals."]}, "run_times": {"this_property": ["HSE06 single point (24 atoms, 72 k-points): 76 s on 16 vCPUs (AMD EPYC).", "HSE06 ΔSCF core-level binding energy from a ground state and a spin-polarised core-hole run (48 atoms, 36 k-points): 69 min on 32 vCPUs (Intel Xeon).", "r²SCAN single point (24 atoms, 72 k-points): 11 s on 16 vCPUs (AMD EPYC).", "r²SCAN ΔSCF core-level binding energy from a ground state and a spin-polarised core-hole run (48 atoms, 36 k-points): 2.7 min on 16 vCPUs (AMD EPYC).", "Together these used 38 vCPU-hours."]}}